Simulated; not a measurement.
{"formula": "Tl2IF5", "space_group": "P-1", "property": "relaxed structure and formation energy", "method": {"name": "r²SCAN+rVV10", "program": "our DFT code", "known_error": "On layered crystals in our tests, it missed measured formation enthalpies by 0.08 eV per atom and volumes by 1.9% on average; but in 131 F-rich crystals, r²SCAN+rVV10, mostly without a U, made every volume smaller than the measured one, by 6% on average. Its competing phases and elements may have used any of our builds. Put on one zero, their energies agreed within 0.13 meV per atom in nine of ten, but about one magnetic run in fifty ended in another state."}, "notes": ["The values with spin–orbit coupling rest on a further run, with no atom moved. All the others leave it out. In our tests on six compounds, our DFT code and VASP differed by 0.01 eV per atom on average in the coupling's effect on the formation energy.", "The hull is built from a list of measured and predicted phases of these elements, in the same method. Most of those were relaxed by a learned potential and then loosely by DFT, which in a few left the potential's cell as it was.", "Without spin–orbit coupling, which lowers free atoms of Tl, Pb, Bi and Po, the cohesive energy is too high.", "A label such as F1 counts that element's sites, in the structure's order.", "The formation energy is relative to hcp Tl, solid I₂ and F₂ molecules.", "Our list of phases has no other structure of this formula, so none was compared.", "The gap of a halide in r²SCAN+rVV10 is typically 25 to 35% too narrow, by our tests."], "caution": "Some of these results are doubtful; see the notes after them.", "values": {"formation_energy_eV_per_atom": -1.693, "energy_above_hull_meV_per_atom": 123, "cohesive_energy_eV_per_atom": 3.02, "band_gap_eV": 2.75, "gap_is_direct": false, "least_direct_gap_eV": 3.0, "density_g_per_cm3": 6.92, "volume_Å3_per_atom": 18.93, "magnetic_order": "none", "formation_energy_with_spin_orbit_eV_per_atom": -1.645, "band_gap_with_spin_orbit_eV": 2.67, "least_direct_gap_with_spin_orbit_eV": 2.92, "dimensions_of_bonding": 2, "is_polar": false, "nearest_neighbours_Å": {"I–F": 2.04, "Tl–F": 2.57}, "neighbours": {"Tl": "6 F at 2.57 to 3.05 Å [2 more F at 3.24 to 3.26 Å]", "I": "4 F at 2.04 Å [IF₄ square, angles 86 to 94°]", "F1": "4 Tl (2 at 2.57 and 2 at 2.58 Å)", "F2": "1 I at 2.04 Å and 2 Tl at 2.89 and 3.05 Å", "F3": "1 I at 2.04 Å and 2 Tl at 2.79 and 2.99 Å"}, "shortest_distances_of_other_pairs_Å": {"Tl–Tl": 3.63}, "lowest_mixture_of_other_formulas": [{"formula": "Tl2F5", "space_group": "P6_3mc", "share_of_atoms": 0.875, "formation_energy_eV_per_atom": -2.076, "structure_is_by_analogy": true}, {"formula": "I2", "share_of_atoms": 0.125}], "energy_above_that_mixture_meV_per_atom": 123}, "structure": {"cell": {"a": 3.632, "b": 6.598, "c": 7.136, "alpha": 116.66, "beta": 82.43, "gamma": 91.59}, "sites": [["Tl", "2i", 0.4522, 0.3295, 0.6439], ["I", "1a", 0, 0, 0], ["F", "1g", 0, 0.5, 0.5], ["F", "2i", 0.1372, 0.0133, 0.2738], ["F", "2i", 0.2094, 0.3087, 0.0521]], "relaxed_in": "r²SCAN+rVV10", "before_relaxation": {"source": "a calculated one from the Alexandria database", "space_group": "P-1", "cell": {"a": 3.897, "b": 7.168, "c": 7.226, "alpha": 106.99, "beta": 98.16, "gamma": 100.8}, "sites": [["Tl", "2i", 0.4828, 0.3394, 0.6522], ["I", "1a", 0, 0, 0], ["F", "1g", 0, 0.5, 0.5], ["F", "2i", 0.2349, 0.0186, 0.2809], ["F", "2i", 0.2777, 0.2875, 0.0395]]}}, "notes_on_the_results": {"notes": ["DFT reaches this structure both by itself and after a learned potential has taken the relaxation's first steps. No distortion of lower symmetry was looked for, except any that an order of spins or orbitals brings, so the crystal may be unstable against one.", "The crystal's relaxation moved far from the starting structure.", "Through its 6 F, Tl shares edges with 3 Tl, and corners with 4 Tl (Tl–F–Tl 90 to 180°) and 4 I. Through its 4 F, I shares corners with 8 Tl.", "The strongest bonds, judged by their lengths, form layers, and the shortest contact between those is Tl–F at 2.99 Å.", "No moments survive from a start with parallel spins.", "The band gap is indirect, from the zone-boundary point k = (0.5, −0.5, 0.5) to the zone-boundary point k = (0.5, 0, 0.5). The least direct gap lies at the zone-boundary point k = (0.5, 0, 0.5). Here k is in the reciprocal axes of the conventional cell."]}, "run_times": {"relaxation_and_ground_state": ["The learned potential PET-MAD, first guess at the structure, which DFT may not use (8 atoms): 13 s on 4 vCPUs (AMD EPYC).", "Our DFT code, r²SCAN+rVV10 single point, 3 runs (8 atoms): from 9 s (48 k-points) to 13 s (54 k-points, spin-polarised) on 4 vCPUs (Intel Xeon), summing to 35 s.", "Our DFT code, r²SCAN+rVV10 relaxation, 5 runs (8 atoms): from 2 s (48 k-points, 2 steps) to 15 s (72 k-points, 4 steps) on 16 vCPUs, summing to 44 s.", "Our DFT code, r²SCAN+rVV10 single point with band energies (8 atoms, 72 k-points, bands at 214 k-points): 4 s on 16 vCPUs (AMD EPYC).", "Our DFT code, r²SCAN+rVV10 single point with band energies, 2 runs (8 atoms, 72 k-points): 8 s (bands at 15 k-points) and 20 s (bands at 47 k-points) on 4 vCPUs (Intel Xeon).", "Our DFT code, r²SCAN+rVV10+SOC single point with band energies (8 atoms, 48 k-points, bands at 13 k-points): 7 s on 16 vCPUs (Intel Xeon).", "Together these used 20 vCPU-minutes."]}}